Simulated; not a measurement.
{"film": "amorphous In–Ga oxide (In:Ga = 2:1)", "defect": "one added H", "series": "Added H atoms in amorphous In–Ga oxide (In:Ga = 2:1), from site to site", "method": "Plane-wave PAW DFT in our DFT code, at the one k-point (¼, ¼, ¼) and at the film's own fixed lattice. r²SCAN found the structures, with the middle of a smooth cutoff at 330 eV in the searches and then at 540 eV. HSE06, DD-PBE0 and HISS are single points at those structures, at 510 eV. DD-PBE0 has 1/ε∞ = 0.259 of exact exchange, by the film's calculated ε∞, and HISS is a double range-separated hybrid. An even number of electrons was relaxed without spin, and then tested for a lower magnetic state in r²SCAN, but in the hybrids only at saddles with a narrow gap. \"HSE06, relaxed\" is no single point, but has each structure converged again in HSE06. At each charge DFT relaxed starting structures about the site, and for a full shell that stayed there a learned potential proposed more. The lowest form at the site was taken, which needn't be the lowest in the cell. Where hops were searched, it then settled, step by step, into any lower minimum that it reaches with its electrons kept, either over less than 0.2 eV or, if that minimum is no hop away, by a way no higher than its lowest hop. Values are for the settled form unless they say otherwise. H was searched throughout one sphere, of radius 3.5 Å about an O, so its forms lie at different places. At +1 it's a hydroxyl. At −1 it was searched as H⁻ on metal, and separately as a hydroxyl beside two electrons that metals trap within 4.2 Å of the H, and a level takes the lower of those in each method unless it says otherwise. That second search mostly began by drawing two metals together as the O between them made way. It had no learned potential, hops or settling, so how fast its form arises is unknown, and charge 0 wasn't started from it. A formation energy has the Fermi level at the conduction edge, counts O from ½O₂ and H from ½H₂ at rest, and has Kumagai and Oba's correction for a charge's images. A level (q/q′) is the Fermi level at which those charges tie. Levels are counted from the same method's conduction edge in the perfect cell, with its atoms at rest, so a negative one is in the gap and a positive one in the band. That edge is at Γ, from a 2×2×2 mesh. Electrons that spread over more than a quarter of the atoms are the band's, and give no value. Atoms' shares and charges, lengths and harmonic wavenumbers are r²SCAN's. A free energy adds the ideal gas and three modes for each atom that comes or goes, and no other change in the film's vibrations or edges. To see whether the glass itself had relaxed, each full shell's form was undone, with any missing O put back in the best of up to 25 holes. A form one hop away wasn't, and may include such a gain. It's the end of one of the lowest few hops, and others may end lower. In, Ga and Zn count as bonded to O within 2.65, 2.35 and 2.5 Å, and to H within 2.45, 2.2 and 2.25. A bond to O is broken or made if it passes that by 0.15 Å on both sides. Coordinates are in Å from the O, the vacant site, the H or the middle of two H.", "film's_making": "The film is modelled by 8 cubic, periodic and stoichiometric cells of 180 atoms, with no surface and no hydrogen of their own. A learned potential cooled each from a melt, at 10 K/ps from 1,900 to 700 K, at no pressure. r²SCAN relaxed the cells to zero pressure, though a cube keeps a shear stress of about 1 GPa, and aged them: it put a vacancy (neutral, and +2) or a proton at each O, or a hydride beside each metal atom, relaxed, undid that and relaxed again, and kept any form that was over 0.04 eV lower with no O–O or metal–metal bond. A wider search can still find lower ones. A sputtered or ALD film isn't made so, and its structure may differ.", "known_errors": "At 34 sites r²SCAN's search was repeated with twice the effort and another seed. Of their 60 forms, 49 kept their energy within 0.05 eV. Seven came out lower, by up to 0.4 eV (about 30% of r²SCAN's gap), and four higher, by up to 0.75. Forms in five compositions were relaxed again in cells eight times as large, in r²SCAN at the lower cutoff and with no new search. Some bare vacancies then gave their electrons to the band, and fell by 0.4 to 1.5 eV (30% of r²SCAN's gap or more), so the small cell can hold forms that a film wouldn't. They were all three neutral ones whose filled level lay within 0.3 eV of the conduction edge, three of 13 from there to 0.7, and seven of nine at +1 within 0.6, but none of 13 deeper forms. With electrons kept at the defect, 39 levels moved by 0.05 eV (root mean square; 4% of that gap), and 81 formation energies by 0.06, but 20 others, in which more than five atoms move over 0.5 Å, by 0.18 (15%). At the same structures, 16 r²SCAN levels differed in VASP by 0.04 eV, and 40 formation energies by 0.07 (root mean squares; 3 and 5% of the gap). From each method's conduction edge, 29 levels lay on average 0.57 eV higher in r²SCAN than in the RPA with G₀W₀'s edge, and 0.40 higher in HSE06 (19 and 14% of G₀W₀'s gap). DD-PBE0's and HISS's differed from the RPA's by 2 and 5% of it (root mean squares), though their gaps are 17% wider. Those tests were made before the hydroxyl was searched at −1. With about twice the starts its energy stayed within 0.05 eV at 17 of 24 sites, fell at six, by up to 0.3 eV (about 25% of r²SCAN's gap), and rose at one, by 0.4. A site then also starts from the whole cell's other minima, which lowered about one in eight, by a median of 0.3 eV and up to 1.2. Others may be missed by as much. In cells eight times as large, 20 forms with two electrons trapped beside one H were relaxed again too. Five of the nine whose filled level lay over r²SCAN's conduction edge or within 0.3 eV of it gave them to the band, but none of 11 deeper ones. With their electrons kept, their levels moved by 0.05 eV (root mean square; 3% of r²SCAN's gap). With the hydroxyl, 13 r²SCAN levels differed in VASP by 0.02 eV (2% of the gap), and 11 lay on average 0.57 eV over the RPA's, HSE06's 0.36 over, DD-PBE0's 0.04 under and HISS's 0.06 over (19, 12, 1 and 2% of G₀W₀'s gap). The correction for images puts its whole charge at the H, which by a model of two point charges lowers its level by about 0.02 eV.", "lab_check": "We found no measured thermodynamic level or formation energy of this defect in an amorphous film, so those and their trends with composition are unchecked. r²SCAN and HSE06 make H a shallow donor in crystalline ZnO, In₂O₃ and β-Ga₂O₃, as H or muonium is observed to be, while DD-PBE0 and HISS put its (+1/−1) level 0.3 eV under β-Ga₂O₃'s conduction edge. In dense amorphous InGaZnO₄ each method makes the lowest H⁺ stabler than the lowest H⁻ up to the conduction edge, in all eight cells, and in HSE06 no neutral atom was stable at any of 58 sites, as measured carriers and muons imply. A hydroxyl beside two trapped electrons, which was searched after that check, is stabler than the cell's lowest H⁺ at the edge in one of them in DD-PBE0 and HISS, and in none in r²SCAN or HSE06. With no bar set, H⁻'s filled level there (at the 50 or so sites where it stood out from the valence band) was on average 27% shallower in HSE06 than a measured state that grows with H but may be OH's, and 3 to 6% deeper in HISS and DD-PBE0. Five of hydrogen's harmonic wavenumbers in crystalline ZnO and In₂O₃ were 5.3% from measured ones in r²SCAN (root mean square, with the stretches' anharmonicity taken out), which just misses our bar of 5%. HSE06's gap of amorphous InGaZnO₄ is 21% under measured ones, and DD-PBE0's and HISS's are 8 to 9% over.", "cell": {"atoms": "In48 Ga24 O108", "side_Å": 13.15, "film's_density_g/cm³": 6.44}, "site": "cell 2, site 104, an O that was chosen at random, apart from its cell's others", "cell's_gap_eV": {"r²SCAN": 1.54, "HSE06": 2.53, "DD-PBE0": 3.31, "HISS": 3.49, "HSE06, relaxed": 2.58}, "calculated_static_permittivity_in_the_correction": 14.8, "charges": [{"charge": "+1", "starting_structures": "52, of which 7 went to another place or bonding", "hydrogen_is": "a hydroxyl", "hydrogen": [{"nearest_O_Å": 0.994, "next_O_Å": 1.78, "between_those_O_Å": 2.77, "nearest_O's_metals": "Ga at 1.95 Å (5 O), Ga at 2.03 Å (6 O), In at 2.32 Å (5 O)", "Bader_charge_e": 0.62}], "from_the_chosen_site_Å": 2.9, "film's_change": {"furthest_move": "In by 1.05 Å", "move_over_0.5_Å": "1 In", "bonds_broken": "2 In–O", "bonds_made": "2 In–O"}, "atoms_within_3.5_Å_xyz": "H 0.00 0.00 0.00; O 0.98 0.18 -0.06; O -1.74 -0.38 -0.14; Ga 1.92 -0.19 1.61; Ga -1.33 -1.56 -1.54; O 0.19 -2.51 -0.77; Ga 1.60 1.66 -1.29; In 2.04 -1.58 -1.12; O 0.73 -1.44 2.32; In -0.90 2.11 1.71; O 0.36 2.89 0.10; O 0.03 1.91 -2.35; O 0.63 1.07 2.81; O -0.16 -0.90 -2.96; O -1.96 0.42 2.72; O -2.40 2.45 0.18; In -0.01 -3.20 1.36; In -2.96 -1.08 1.51", "H's_wavenumbers_cm⁻¹": [3148, 1114, 1006], "formation_energy_eV": {"r²SCAN": -0.97, "HSE06": -0.79, "DD-PBE0": -0.45, "HISS": -0.38, "HSE06, relaxed": -0.75}, "of_which_the_images'_correction_in_r²SCAN_eV": 0.06, "to_add_for_a_free_energy_eV": {"for its H, against 0.05 bar of H₂": {"100 °C": 0.44, "250 °C": 0.57}}}, {"charge": "0", "searched_without": "any start from the hydroxyl beside trapped electrons, which with one electron may be a form too, and the lowest", "starting_structures": "2, of which 2 gave electrons to the conduction band", "no_form": "r²SCAN found none here, and the hybrids weren't tried."}, {"charge": "−1", "searched_as": "H⁻ on metal", "starting_structures": "45, of which 3 went to another place or bonding and 19 gave electrons to the conduction band", "hydrogen_is": "H on metal", "hydrogen": [{"nearest_O_Å": 2.539, "its_metals": "In at 1.85 Å (5 O)", "Bader_charge_e": -0.46}], "from_the_chosen_site_Å": 2.24, "film's_change": {"furthest_move": "In by 0.44 Å", "bonds_broken": "1 In–O", "bonds_made": "1 In–O"}, "atoms_within_3.5_Å_xyz": "H 0.00 0.00 0.00; In -0.29 -1.82 -0.18; Ga -0.76 1.62 -1.67; O -2.24 0.65 -1.00; O -1.41 1.20 1.81; In 0.30 2.36 1.09; O 1.77 -1.80 -0.75; O 1.80 1.13 1.77; O 0.08 -1.87 2.04; O 0.44 0.59 -2.71; O 0.50 2.74 -0.90; Ga 1.80 -0.61 -2.23; In 1.95 -0.93 2.05; O -0.88 -1.91 -2.16; In -1.80 -0.76 2.36; O -2.41 -2.01 0.38; Ga -3.05 1.58 0.51", "H's_wavenumbers_cm⁻¹": [1337, 744, 696], "highest_filled_Kohn–Sham_level_with_over_8%_on_H,_where_near_or_over_the_valence_edge_eV": {"r²SCAN": -0.96, "HSE06": -1.72, "DD-PBE0": -2.48, "HISS": -2.5, "HSE06, relaxed": -1.76}, "formation_energy_eV": {"r²SCAN": 1.51, "HSE06": 1.41, "DD-PBE0": 1.06, "HISS": 1.02, "HSE06, relaxed": 1.37}, "of_which_the_images'_correction_in_r²SCAN_eV": 0.08, "to_add_for_a_free_energy_eV": {"for its H, against 0.05 bar of H₂": {"100 °C": 0.29, "250 °C": 0.41}}}, {"charge": "−1", "searched_as": "a hydroxyl beside two trapped electrons", "starting_structures": "101, of which 58 gave electrons to the conduction band, 3 went to another place or bonding and 4 trapped their charge elsewhere in the film", "hydrogen_is": "a hydroxyl", "hydrogen": [{"nearest_O_Å": 1.012, "next_O_Å": 1.49, "between_those_O_Å": 2.5, "nearest_O's_metals": "Ga at 1.94 Å (5 O), In at 2.33 Å (6 O), In at 2.62 Å (4 O)", "Bader_charge_e": 0.62}], "trapped_electrons": {"of_the_highest_filled_level": "In with 4 O has 25% (and gains 0.74 e), In with 4 O has 14% (and gains 0.42 e)", "closest_of_those_metals": "In–In at 2.78 Å, against 3.62 in the perfect film"}, "from_the_chosen_site_Å": 2.12, "film's_change": {"furthest_move": "O by 2.53 Å", "move_over_0.5_Å": "2 O and 1 In", "bonds_broken": "3 In–O", "bonds_made": "2 In–O"}, "atoms_within_3.5_Å_xyz": "H 0.00 0.00 0.00; O 0.51 -0.22 -0.85; O -0.95 0.37 1.09; Ga -0.39 0.73 -2.27; In 1.33 2.15 -0.10; O 2.25 0.68 1.05; Ga -2.49 0.85 -0.19; In -1.34 -1.52 1.70; O -2.00 -0.11 -1.79; In 0.21 -2.53 -0.91; O 0.63 -2.44 1.22; O -1.40 2.25 -1.14; In 2.44 -1.37 1.22; O -1.86 -2.69 -0.31; O -0.15 3.19 1.26; In -1.20 1.87 2.69", "H's_wavenumbers_cm⁻¹": [2724, 1321, 1081], "trapped_electrons'_Kohn–Sham_level_eV": {"r²SCAN": -0.65, "HSE06": -1.25, "DD-PBE0": -1.98, "HISS": -1.85, "HSE06, relaxed": -1.34}, "formation_energy_eV": {"r²SCAN": 1.46, "HSE06": 1.26, "DD-PBE0": 0.93, "HISS": 1.03, "HSE06, relaxed": 1.21}, "of_which_the_images'_correction_in_r²SCAN_eV": 0.06, "to_add_for_a_free_energy_eV": {"for its H, against 0.05 bar of H₂": {"100 °C": 0.44}}, "relaxed_at_+1,_in_r²SCAN_at_the_lower_cutoff": {"over_the_form_given_at_+1_eV": 0.47, "film's_furthest_atom_from_its_first_place_Å": 0.34}}], "level_(+1/−1)_from_the_conduction_edge_eV": {"r²SCAN": 1.21, "HSE06": 1.02, "DD-PBE0": 0.69, "HISS": 0.7, "HSE06, relaxed": 0.98}, "that_level_with_each_form_at_−1_eV": {"searched as H⁻ on metal": {"r²SCAN": 1.24, "HSE06": 1.1, "DD-PBE0": 0.75, "HISS": 0.7, "HSE06, relaxed": 1.06}, "searched as a hydroxyl beside two trapped electrons": {"r²SCAN": 1.21, "HSE06": 1.02, "DD-PBE0": 0.69, "HISS": 0.71, "HSE06, relaxed": 0.98}}, "stable_charge_at_the_conduction_edge,_before_any_hop": {"r²SCAN": "+1", "HSE06": "+1", "DD-PBE0": "+1", "HISS": "+1", "HSE06, relaxed": "+1"}, "those_methods_agree_on_it": true, "note_on_the_runs": "A run of rough relaxations has up to four, with the time of all and the steps of the longest.", "run_times": ["rough r²SCAN relaxations of a search, in our DFT code, 19 runs (180 to 181 atoms): 46 to 453 s each on 8 vCPUs (AMD EPYC, Intel Xeon).", "relaxations with a learned potential, and not DFT, 2 runs (181 atoms): 5 to 6 s each on one shared H100.", "rough r²SCAN relaxations of a search, in our DFT code, 40 runs (180 to 181 atoms): 130 to 4,379 s each on 4 vCPUs (AMD EPYC, Intel Xeon).", "r²SCAN relaxation and single point, in our DFT code, 6 runs (180 to 181 atoms): 241 to 1,091 s each on 8 vCPUs (AMD EPYC, Intel Xeon).", "single points in HSE06, DD-PBE0, HISS, with the search for lower states, in our DFT code, 2 runs (181 atoms): 46 to 52 s each on one H100.", "HSE06 relaxation and single point, in our DFT code, 2 runs (181 atoms): 24 to 29 s each on one H100.", "r²SCAN force constants by finite differences, in our DFT code, 3 runs (181 atoms): 248 to 577 s each on 8 vCPUs (AMD EPYC, Intel Xeon).", "the molecule H₂ in each method, in our DFT code (2 atoms): 61 s on one H200.", "single points in HSE06, DD-PBE0, HISS, with the search for lower states, in our DFT code (181 atoms): 748 s on 16 vCPUs (AMD EPYC).", "HSE06 relaxation and single point, in our DFT code (181 atoms): 533 s on 16 vCPUs (AMD EPYC).", "single points in HSE06, DD-PBE0, HISS, with the search for lower states, in our DFT code (180 atoms): 37 s on one H200.", "HSE06 relaxation and single point, in our DFT code (180 atoms): 24 s on one H200.", "single points in r²SCAN, HSE06, DD-PBE0, HISS, with the search for lower states, in our DFT code (180 atoms): 130 s on one H200.", "single points in HSE06, with the search for lower states, in our DFT code (180 atoms): 37 s on one H200."]}